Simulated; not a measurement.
{"formula": "Mg4ZnSe5", "space_group": "R3m", "property": "orbital make-up of the electronic states", "method": {"name": "r²SCAN+rVV10, with Löwdin's projections of the states", "program": "our DFT code", "known_error": "In our tests on 61 crystals, our DFT code and VASP agreed within 0.05 eV on a centre and 1 point on a share nine times in ten, but another choice of orbitals often changes a share by 10 to 60% of itself, and typically moves a centre by 0.1 eV, or by 0.3 for an early metal's d and 0.7 for a metal's p."}, "notes": ["Our DFT code projects the states on free atoms' orbitals, made orthogonal by Löwdin's method, and our own script averages over energy, so counts and shares are approximate.", "A shell's centre is the mean energy of the middle 80% of its filled states, over all its element's atoms, and its marks are the means around their 10% and 90% points. Its count includes its share of the bonds, so a formally empty shell has one too.", "In our tests against measurement (in arXiv:1505.05245 and arXiv:2007.11150), r²SCAN put the d states of Zn and Cd 1.6 to 3.2 eV too high.", "Energies are from the valence-band top, and states are counted down to −17 eV. A shell may have gaps between its marks, so its centre is a mean and needn't be a level. Weight in a distant band can pull a mark far out, and the centre too.", "The shares of the highest filled and the lowest empty state are means over any states that are degenerate with them. Those within 0.3 eV can differ, since a flatter band nearby can outweigh that state.", "These states are calculated without spin–orbit coupling, which would split Se 4p.", "The remaining notes are on the crystal's structure and ground state.", "The gap in r²SCAN+rVV10 is typically 20 to 30% too narrow, by our tests."], "caution": "Some of these results are doubtful; see the notes after them.", "values": {"filled_shells": {"Zn 3d": {"electrons_per_atom": 10.0, "centre_eV": -5.86, "lower_mark_eV": -6.0, "upper_mark_eV": -5.6}, "Se 4p": {"electrons_per_atom": 5.4, "centre_eV": -1.68, "lower_mark_eV": -3.3, "upper_mark_eV": -0.6}}, "shares_within_0.3_eV_of_the_valence_band_top_percent": {"Se 4p": 94, "Zn 3d": 3, "the rest": 3}, "shares_within_0.3_eV_of_the_conduction_band_bottom_percent": {"Se 4p": 11, "the rest": 89}, "shares_of_the_highest_filled_state_percent": {"Se 4p": 93, "Zn 3d": 5, "the rest": 2}, "shares_of_the_lowest_empty_state_percent": {"Se 4p": 6, "the rest": 94}}, "structure": {"cell": {"a": 4.146, "c": 50.948}, "sites": [["Mg", "3a", 0, 0, 0], ["Mg", "3a", 0, 0, 0.1979], ["Mg", "3a", 0, 0, 0.4011], ["Mg", "3a", 0, 0, 0.5989], ["Zn", "3a", 0, 0, 0.7994], ["Se", "3a", 0, 0, 0.1475], ["Se", "3a", 0, 0, 0.3508], ["Se", "3a", 0, 0, 0.5486], ["Se", "3a", 0, 0, 0.7514], ["Se", "3a", 0, 0, 0.9497]], "relaxed_in": "r²SCAN+rVV10", "starting_structure": "a calculated one from the Alexandria database"}, "ground_state": {"method": "r²SCAN+rVV10", "program": "our DFT code", "energy_above_hull_meV_per_atom": 30, "magnetic_order": "none"}, "notes_on_the_results": {"notes": ["The rest of the states lies in shells that aren't named, such as most elements' outer s, or in no orbital, as between the atoms. At the conduction-band bottom it is so large that the named shells are a poor description. Most metals' empty p shells aren't projected on, so their neighbours' counts and shares take in part of that weight."]}, "run_times": {"this_property": ["Our DFT code, r²SCAN+rVV10 single point with density of states (10 atoms, 7×7×7 k-mesh, 16×16×16 k-mesh for the density of states): 83 s on 16 vCPUs (Intel Xeon)."]}}